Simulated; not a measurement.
{"film": "amorphous In–Ga–Zn oxide (In:Ga:Zn = 1:4:1)", "defect": "an oxygen vacancy", "method": "Plane-wave PAW DFT in VASP 6.6.1, with the potentials In_d, Ga_d_GW, Zn, O and H, at 450 eV, in a periodic amorphous cell of about 72 metal atoms, made self-consistent at the one k-point (¼, ¼, ¼). Each run begins with a rough one in PBEsol, which in a charged cell gives a BRMIX warning, as it starts from neutral atoms. Every run is a single point at a structure that r²SCAN relaxed in our DFT code, in a cell that a learned potential had quenched. A defect's structure is a minimum from a search about one site. It needn't be the lowest there, nor its charge the stable one. The cell has one defect for about 100 O, and a uniform background cancels any charge. Its O are matched to the perfect film's by the least movement, which also names any vacant site, and a distance from the defect is from the nearest of that site and its H. r²SCAN and LAK are meta-GGAs, and HSE06 is a screened hybrid. A hyperfine coupling, as ESR or ENDOR sees it, is between the cell's one unpaired electron and a nucleus, with the atoms at rest, scalar relativity and no spin–orbit coupling. It has an isotropic (Fermi contact) part and a dipolar one, and its principal values include both. The core's polarisation is included for O, and left out for the metals. The nuclear g-factors are 5.586 for ¹H, −0.758 for ¹⁷O, 1.231 for ¹¹⁵In, 1.344 for ⁶⁹Ga and 0.350 for ⁶⁷Zn, from PySCF's table. An atom's spin is that within its own sphere, so the atoms' spins add up to less than one, and H's small sphere holds only about 37% of a neutral H atom's. The spread is the share of the atoms over which the spin lies, by the participation ratio of their spins' sizes. The pattern's standard deviation is that in field of all the ESR lines together, resolved splittings included, from the couplings of all the cell's In, Ga and H, taken as those isotopes, over all directions, at a g of 2 and in a much greater field. It isn't one line's width, and where one nucleus gives most of it, ESR may see separate lines. In, Ga and Zn count as bonded to O within 2.65, 2.35 and 2.5 Å, and to H within 2.45, 2.2 and 2.25, and H to O within 1.3.", "film's_making": "The film is modelled by 8 cubic, periodic and stoichiometric cells of 174 atoms, with no surface and no hydrogen of their own. A learned potential cooled each from a melt, at 10 K/ps from 1,900 to 700 K, at no pressure. r²SCAN relaxed the cells to zero pressure, though a cube keeps a shear stress of about 1 GPa, and aged them: it put a vacancy (neutral, and +2) or a proton at each O, or a hydride beside each metal atom, relaxed, undid that and relaxed again, and kept any form that was over 0.04 eV lower with no O–O or metal–metal bond. A wider search can still find lower ones. A sputtered or ALD film isn't made so, and its structure may differ.", "known_errors": "Such a form is almost never the stable one, and many sites have none. Of about 2,100, 99% lay over the mean of the two neighbouring charges in HSE06, and a neutral H atom by 1.7 to 3.2 eV. In eight small radicals in r²SCAN, each element's largest principal values were on average within 3% of those of PySCF with all electrons. In another, whose spin lies in a p orbital of O, r²SCAN's isotropic part there was 50% too large, and HSE06's 4%. At a Zn with spin in its d shell, the core's term that is left out can exceed the isotropic coupling. In six defects' cells in r²SCAN, four k-points moved the largest isotropic coupling by at most 3%, though in three the gap closed, so a larger cell, which wasn't tried, might not hold the electron so. LAK's and HSE06's values are at r²SCAN's structure, and would differ at their own. No second code has repeated a film.", "lab_check": "Against the largest principal values at ten nuclei, of interstitial Zn in ZnSe, H in CaF₂, muonium in MgO and the radicals ZnH, GaO and InO, HSE06's median miss was 5%, with eight within 30%, which passes our bars of 15% and three quarters. r²SCAN's was 5%, and LAK's 6%. But the only Ga and In among them, in GaO and InO, were 46 and 68% too small in HSE06, 30 and 44% in r²SCAN, and 10 and 12% in LAK. We found no measured coupling of a vacancy, or in a film.", "series": "Hyperfine couplings: oxygen vacancies in amorphous In–Ga–Zn oxide (In:Ga:Zn = 1:4:1)", "cell": {"name": "cell 1, site 78", "atoms_with_no_defect": "In12 Ga48 Zn12 O102", "side_Å": 12.91, "film's_density_g/cm³": 5.53}, "charge": "+1", "metals_about_the_vacant_site_in_the_perfect_film": "InGa2", "atoms_within_4_Å_of_the_defect_or_described_below,_by_their_numbers_in_this_cell,_xyz_in_Å": "the vacant site: 0.00 0.00 0.00; In 11: -1.14 0.27 -0.38; O 83: 0.12 2.19 -0.71; Ga 39: 2.00 -1.58 0.61; O 138: -2.19 -1.01 1.23; O 130: -1.66 1.81 1.22; O 101: 1.52 -2.02 -1.12; O 72: 0.66 -2.07 1.84; Ga 17: -0.12 2.93 0.95; O 99: 3.05 -0.11 0.72; Ga 21: -1.13 -1.88 2.43; O 142: -2.72 1.21 -1.45; O 89: -0.19 -0.40 -3.29; Ga 28: 1.78 2.50 -1.36; Zn 65: 1.74 -0.77 -2.76; O 143: 2.66 0.96 -1.90; O 85: 1.38 2.68 1.97; In 6: -3.59 2.35 0.23; Ga 43: -3.90 -0.52 1.86; Ga 27: 1.58 -3.78 -1.66", "about_this_form": ["A wider search in r²SCAN has since found a lower form at this site and charge."], "electrons": "one more than O²⁻, OH⁻, H⁻ and H₂ need", "energy_over_the_mean_of_the_two_neighbouring_charges'_forms_in_HSE06_in_dft,_which_is_positive_if_this_form_is_never_the_stable_one_eV": 0.8, "spin's_spread": {"r²SCAN": 0.021, "LAK": 0.021, "HSE06": 0.017}, "atom_with_the_most_spin_in_its_sphere": {"r²SCAN": "In 11", "LAK": "In 11", "HSE06": "In 11"}, "nuclei,_which_are_any_H_and_the_atoms_with_the_most_spin_or_contact_density": [{"nucleus": "¹¹⁵In of atom 11", "neighbours": "O at 2.13, 2.29, 2.31 and 2.32 Å; nearest metal Ga at 3.14 Å", "from_the_defect_Å": 1.23, "in_the_perfect_film": "O at 2.05, 2.06, 2.07, 2.21 and 2.46 Å; nearest metal Ga at 3.18 Å", "moved_from_there_Å": 1.31, "spin_in_s,_p_and_d": {"r²SCAN": "0.260 0.084 -0.005", "LAK": "0.272 0.084 -0.009", "HSE06": "0.300 0.079 -0.001"}, "isotropic_coupling_MHz": {"r²SCAN": 8301, "LAK": 8488, "HSE06": 8652}, "principal_values_MHz": {"r²SCAN": [8219, 8226, 8458], "LAK": [8398, 8408, 8657], "HSE06": [8568, 8575, 8813]}}, {"nucleus": "¹⁷O of atom 138", "neighbours_(and_how_many_O_each_metal_has)": "Ga at 1.82 Å (4 O), Ga at 1.89 Å (4 O), In at 2.31 Å (4 O)", "from_the_defect_Å": 2.71, "in_the_perfect_film": "Ga at 1.82 Å (4 O), Ga at 1.90 Å (4 O), In at 2.07 Å (5 O)", "moved_from_there_Å": 0.41, "spin_in_s,_p_and_d": {"r²SCAN": "0.011 0.057 0.000", "LAK": "0.011 0.061 0.000", "HSE06": "0.011 0.056 0.000"}, "isotropic_coupling_MHz": {"r²SCAN": -95, "LAK": -97, "HSE06": -98}, "principal_values_MHz": {"r²SCAN": [-84, -84, -117], "LAK": [-86, -86, -119], "HSE06": [-86, -86, -120]}}, {"nucleus": "¹⁷O of atom 83", "neighbours_(and_how_many_O_each_metal_has)": "Ga at 1.80 Å (4 O), Ga at 1.83 Å (4 O), In at 2.32 Å (4 O)", "from_the_defect_Å": 2.3, "in_the_perfect_film": "Ga at 1.82 Å (4 O), Ga at 1.82 Å (4 O), In at 2.14 Å (5 O)", "moved_from_there_Å": 0.73, "spin_in_s,_p_and_d": {"r²SCAN": "0.008 0.050 0.000", "LAK": "0.008 0.054 0.000", "HSE06": "0.008 0.049 0.000"}, "isotropic_coupling_MHz": {"r²SCAN": -68.4, "LAK": -70.0, "HSE06": -70.1}, "principal_values_MHz": {"r²SCAN": [-58.4, -58.5, -88.2], "LAK": [-59.9, -60.4, -89.8], "HSE06": [-60.1, -60.3, -90.0]}}, {"nucleus": "⁶⁹Ga of atom 43", "neighbours": "O at 1.82, 1.85, 1.86 and 1.89 Å; nearest metal Ga at 3.14 Å", "from_the_defect_Å": 4.35, "in_the_perfect_film": "O at 1.82, 1.83, 1.88 and 1.90 Å; nearest metal Ga at 3.07 Å", "moved_from_there_Å": 0.34, "spin_in_s,_p_and_d": {"r²SCAN": "0.002 0.003 0.002", "LAK": "0.002 0.003 0.002", "HSE06": "0.002 0.003 0.002"}, "isotropic_coupling_MHz": {"r²SCAN": 43.9, "LAK": 40.8, "HSE06": 38.7}, "principal_values_MHz": {"r²SCAN": [40.8, 41.3, 49.6], "LAK": [37.4, 37.8, 47.0], "HSE06": [35.7, 36.2, 44.3]}}, {"nucleus": "¹¹⁵In of atom 6", "neighbours": "O at 2.14, 2.15, 2.16, 2.22 and 2.23 Å; nearest metal Ga at 3.00 Å", "from_the_defect_Å": 4.3, "in_the_perfect_film": "O at 2.03, 2.07, 2.12, 2.15 and 2.26 Å; nearest metal Ga at 2.97 Å", "moved_from_there_Å": 0.47, "spin_in_s,_p_and_d": {"r²SCAN": "0.002 0.000 0.001", "LAK": "0.002 0.000 0.001", "HSE06": "0.002 0.000 0.000"}, "isotropic_coupling_MHz": {"r²SCAN": 74.0, "LAK": 55.3, "HSE06": 61.1}, "principal_values_MHz": {"r²SCAN": [73.5, 74.0, 74.6], "LAK": [54.7, 55.4, 55.8], "HSE06": [60.5, 61.0, 61.8]}}, {"nucleus": "⁶⁹Ga of atom 27", "neighbours": "O at 1.83, 1.83, 1.84 and 1.87 Å; nearest metal Ga at 3.00 Å", "from_the_defect_Å": 4.42, "in_the_perfect_film": "O at 1.84, 1.84, 1.84 and 1.88 Å; nearest metal Zn at 2.90 Å", "moved_from_there_Å": 0.36, "spin_in_s,_p_and_d": {"r²SCAN": "0.001 0.001 0.000", "LAK": "0.001 0.001 0.000", "HSE06": "0.001 0.001 0.000"}, "isotropic_coupling_MHz": {"r²SCAN": 29.1, "LAK": 26.7, "HSE06": 23.7}, "principal_values_MHz": {"r²SCAN": [27.9, 28.2, 31.1], "LAK": [25.3, 25.6, 29.0], "HSE06": [22.7, 23.0, 25.5]}}], "ESR_pattern's_standard_deviation_mT": {"whole": {"r²SCAN": 851.9, "LAK": 871.0, "HSE06": 887.9}, "without_the_nucleus_that_adds_most": {"r²SCAN": 8.6, "LAK": 6.5, "HSE06": 7.0}}, "run_times": ["r²SCAN single point with spin, and hyperfine couplings, in VASP (173 atoms): 1,899 s on 16 vCPUs (Intel Xeon).", "LAK single point with spin, and hyperfine couplings, in VASP (173 atoms): 2,985 s on 16 vCPUs (AMD EPYC).", "HSE06 single point with spin, and hyperfine couplings, in VASP (173 atoms): 4,945 s on 32 vCPUs (Intel Xeon)."]}